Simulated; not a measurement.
{"formula": "SnS2", "space_group": "R-3m", "property": "lattice thermal conductivity", "of": {"temperature_K": 300}, "method": {"name": "the phonons' Boltzmann equation with three-phonon, four-phonon and isotope scattering, and wave-like tunnelling between branches, on forces from r²SCAN+rVV10", "program": "The DFT code, phono3py 4.13 and FourPhonon 1.3, with our own scripts for the force constants", "known_error": "In our test of r²SCAN+rVV10 near 300 K on 14 crystals of layers or chains, and none of molecules, it was typically a factor of 1.4 from the measured value, and mostly too high."}, "notes": ["The conductivity is a mean over directions, for the perfect lattice as it is at 0 K, whether or not that survives to this temperature.", "The force constants were fitted to the forces in 124 randomly displaced supercells, with Born charges found by perturbation theory with r²SCAN.", "Across weak bonds the value is the least sure: in three layered crystals, other random supercells moved it by 11 to 24%, and the ratio of the best direction to the worst by up to 37%.", "The strongest bonds set the cubic forces' share, which says little of a loosely held atom.", "The carriers' medians are weighted by the heat that each mode carries, and that of the free path needn't be the product of the other two. These medians follow whichever modes still carry the heat, so more scattering can raise them.", "The carriers' speed along a direction is only its part that way, and the figures that name no direction are of the mean.", "Branches are counted from the lowest at each wavevector.", "The phonons' mesh has 2,025 wavevectors, and a listed mode's share of the heat is that of all its equivalent wavevectors together. The modes nearest Γ also stand for the longer waves that the mesh misses, so their shares, and those of the lowest frequencies, depend on the mesh.", "Tunnelling between branches is in the conductivity, and is left out of the shares of the heat and of the medians.", "The grains' walls are taken to scatter every phonon. The values by axis within one grain include tunnelling.", "An element's sites are numbered in the order in which the structure lists them.", "Wavevectors q are in the reciprocal axes of the conventional cell.", "The values leave out spin–orbit coupling.", "The remaining notes are on the crystal's structure and ground state.", "A crystal with this formula and space group has been made, but this one began from another, predicted structure, and needn't have the same arrangement of atoms.", "The gap in r²SCAN+rVV10 is typically 20 to 30% too narrow, by our tests."], "structure": {"cell": {"a": 3.661, "c": 35.928}, "sites": [["Sn", "6c", 0, 0, 0.0829], ["S", "6c", 0, 0, 0.2097], ["S", "6c", 0, 0, 0.3755]], "relaxed_in": "r²SCAN+rVV10", "starting_structure": "a calculated one from the Open Quantum Materials Database"}, "values": {"conductivity_W_per_m_K": 10, "conductivity_by_axis_W_per_m_K": {"a": 15, "b": 15, "c": 1.8}, "isotopically_pure_conductivity_W_per_m_K": 11, "conductivity_in_100_nm_grains_W_per_m_K": 6.4, "conductivity_by_axis_within_one_100_nm_grain_W_per_m_K": {"a": 9.2, "b": 9.2, "c": 0.92}, "frequency_below_which_heat_is_carried_in_100_nm_grains_cm-1": {"50%": 77, "90%": 161}, "percent_of_heat_by_the_lowest_three_branches_in_100_nm_grains": 35, "lattice_thermal_diffusivity_mm2_per_s": 6.4, "isochoric_heat_capacity_MJ_per_m3_K": 1.62, "heat_carriers": {"median_free_path_nm": 52, "median_speed_km_per_s": 3.0, "median_lifetime_ps": 15, "percent_of_heat_capacity_that_carries_half_the_heat": 2.6}, "heat_carriers_along_the_best_direction": {"median_speed_km_per_s": 2.7, "median_lifetime_ps": 15, "percent_of_heat_capacity_that_carries_half_the_heat": 1.6}, "heat_carriers_along_the_worst_direction": {"median_speed_km_per_s": 1.4, "median_lifetime_ps": 52, "percent_of_heat_capacity_that_carries_half_the_heat": 0.17}, "frequency_below_which_heat_is_carried_cm-1": {"50%": 65, "90%": 137}, "percent_of_heat_by_frequency_cm-1": {"0 to 25": 9, "25 to 50": 32, "50 to 75": 16, "75 to 100": 20, "100 to 125": 10, "125 to 150": 5, "150 to 175": 2, "175 to 200": 0, "200 to 225": 2, "over 225": 4}, "percent_of_heat_by_branch": {"1": 10, "2": 11, "3": 15, "4": 18, "5": 20, "6": 19, "7 to 18": 6}, "modes_that_carry_the_most_heat": [{"branch": 4, "at": "q = (1/15, 0, 0)", "equivalent_wavevectors": 6, "frequency_cm-1": 38, "speed_km_per_s": 5.2, "lifetime_ps": 47, "percent_of_heat": 2.6}, {"branch": 4, "at": "q = (1/15, 0, 1/3)", "equivalent_wavevectors": 6, "frequency_cm-1": 39, "speed_km_per_s": 5.1, "lifetime_ps": 44, "percent_of_heat": 2.0}, {"branch": 4, "at": "q = (0, 1/15, 1/3)", "equivalent_wavevectors": 6, "frequency_cm-1": 39, "speed_km_per_s": 4.9, "lifetime_ps": 46, "percent_of_heat": 2.0}, {"branch": 2, "at": "q = (1/15, 0, 0)", "equivalent_wavevectors": 6, "frequency_cm-1": 24, "speed_km_per_s": 3.3, "lifetime_ps": 63, "percent_of_heat": 1.4}, {"branch": 5, "at": "q = (1/15, 1/15, 1/3)", "equivalent_wavevectors": 12, "frequency_cm-1": 65, "speed_km_per_s": 4.9, "lifetime_ps": 22, "percent_of_heat": 1.3}, {"branch": 2, "at": "q = (1/15, 0, 1/3)", "equivalent_wavevectors": 6, "frequency_cm-1": 24, "speed_km_per_s": 3.2, "lifetime_ps": 65, "percent_of_heat": 1.2}, {"branch": 5, "at": "q = (1/15, 1/15, 2/3)", "equivalent_wavevectors": 12, "frequency_cm-1": 66, "speed_km_per_s": 4.8, "lifetime_ps": 21, "percent_of_heat": 1.1}, {"branch": 5, "at": "q = (0, 1/15, 1)", "equivalent_wavevectors": 6, "frequency_cm-1": 42, "speed_km_per_s": 4.7, "lifetime_ps": 40, "percent_of_heat": 1.0}], "heat_capacity_weighted_anharmonic_linewidth_percent_of_frequency": 1.9, "cubic_forces_at_classical_thermal_displacements_percent_of_harmonic": 16, "four_phonon_percent_of_heat_carrying_phonons_scattering": 4, "tunnelling_percent_of_conductivity": 1}, "measured": ["Measured on SnS2 (P-3m1): thermal conductivity 3.45 W/(m K) (nanostructure, 16 nm, in the basal plane, 295 K, microfabricated thermoelectric measurement platform)."], "ground_state": {"method": "r²SCAN+rVV10", "program": "dft", "energy_above_hull_meV_per_atom": 0, "magnetic_order": "none"}, "notes_on_the_results": {"notes": ["The conductivity would be 5% higher without four-phonon scattering, and 11% lower in the relaxation-time approximation.", "Our own correction for the longest sound waves, which phono3py's mesh samples poorly, gives 6% of the conductivity.", "By the fitted force constants, the lowest optical mode at Γ is 25 cm⁻¹, moving the atoms mostly perpendicular to c, with 67% of its kinetic energy on Sn and 33% on S (17% on S1 and 15% on S2); and the lowest mode of the waves that double the cell, at q = (0, 0, 3/2), is 17 cm⁻¹, moving the atoms mostly perpendicular to c, with 66% of its kinetic energy on Sn and 34% on S (17% on S2 and 17% on S1). Under 40 cm⁻¹ the fit can be off by tens of cm⁻¹, and can hide a weak instability. A mode can be low because its atoms are heavy, so these shares needn't show which atom is held most loosely.", "A separate calculation of its harmonic spectrum, by frozen waves, found no imaginary mode at its own wavevectors."]}, "run_times": {"this_property": ["Drawing of randomly displaced supercells: 1 s on 4 vCPUs (AMD EPYC).", "r²SCAN+rVV10 single point, 98 runs: from 5 s (24 atoms, 18 k-points) to 13 s (30 atoms, 12 k-points) on 16 vCPUs (AMD EPYC), summing to 14 min.", "r²SCAN+rVV10 single point, 30 runs (18 atoms): from 12 s to 17 s (both of those: 18 k-points) on 4 vCPUs (AMD EPYC), summing to 7.4 min.", "r²SCAN DFPT permittivity and Born charges with their ground state (6 atoms, 121 k-points, further k-points of its own for the field's response): 33 s on 4 vCPUs (AMD EPYC).", "phono3py and FourPhonon, phonon Boltzmann transport with three-phonon scattering and randomly sampled four-phonon processes, after a fit of force constants to given forces (6 atoms, 2,025 three-phonon q-points): 4.5 min on 16 vCPUs (AMD EPYC).", "Together these used 5.4 vCPU-hours."]}}